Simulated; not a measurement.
{"formula": "Cs2Mn(SeO4)2·6H2O", "space_group": "P2_1/c", "property": "band gap", "method": {"name": "HSE06, without phonons or spin–orbit coupling", "program": "dft"}, "notes": ["The least direct gap is taken within one spin.", "Excitations within a partly filled d shell can absorb light far below this gap.", "Coordinates of k are in the reciprocal axes of the conventional cell.", "The remaining notes are on the crystal's structure and ground state.", "r²SCAN+U can choose the wrong magnetic order, or give one to a crystal that really has none."], "caution": "The crystal's structure or ground state is in some doubt; see the notes after the results.", "values": {"band_gap_eV": 4.35, "gap_type": "indirect, but nearly direct", "valence_top_at": "zone-boundary point k = (0.5, 0, 0)", "conduction_bottom_at": "Γ", "least_direct_gap_eV": 4.37, "least_direct_gap_at": "Γ", "sizes_of_the_largest_moments_within_atomic_spheres_μB": {"Mn": 4.3}}, "structure": {"cell": {"a": 6.507, "b": 13.134, "c": 9.559, "beta": 106.25}, "sites": [["Cs", "4e", 0.3516, 0.1478, 0.636], ["Mn", "2a", 0, 0, 0], ["H", "4e", 0.0145, 0.6839, 0.6548], ["H", "4e", 0.0755, 0.5983, 0.7742], ["H", "4e", 0.0961, 0.1297, 0.24], ["H", "4e", 0.3179, 0.0978, 0.2121], ["H", "4e", 0.3202, 0.64, 0.5213], ["H", "4e", 0.3415, 0.5627, 0.4031], ["Se", "4e", 0.2596, 0.643, 0.1001], ["O", "4e", 0.0073, 0.1114, 0.8272], ["O", "4e", 0.0402, 0.6843, 0.1371], ["O", "4e", 0.1659, 0.1121, 0.1648], ["O", "4e", 0.1997, 0.5709, 0.9538], ["O", "4e", 0.2986, 0.5678, 0.4934], ["O", "4e", 0.4051, 0.5747, 0.2377], ["O", "4e", 0.4053, 0.7408, 0.0773]], "relaxed_in": "r²SCAN+U (U = 1.7 eV on Mn)", "starting_structure": "a calculated one from the Materials Project"}, "ground_state": {"method": "r²SCAN+U", "program": "dft", "energy_above_hull_meV_per_atom": 0, "band_gap_eV": 3.18, "magnetic_order": "ferromagnetic", "kind_of_order_is_decided_in_this_method": false}, "notes_on_the_results": {"notes": ["Both edges belong to the majority spin.", "The remaining notes are on the crystal's structure and ground state.", "The magnetic order is undecided, since the lowest states are too close to rank with confidence."], "on_the_method": {"known_error": "We have no test on such salts of divalent manganese, and in our tests on ten ionic halides without moments, to which it gave 4 to 6 eV, HSE06 was 1.1 to 2.6 eV narrower than the measured band gap."}}, "run_times": {"this_property": ["HSE06 single point with band energies (62 atoms, 6 k-points, bands at 6 k-points, spin-polarised): 82 s on 16 vCPUs (AMD EPYC)."]}}